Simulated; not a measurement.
{"formula": "Rb4I3Cl", "space_group": "Cmmm", "property": "refractive index and optical absorption", "method": {"name": "r²SCAN+rVV10 by independent particles, moved to HSE06's gap, without excitons, local fields, phonons or spin–orbit coupling", "program": "dft", "known_error": "In our tests on 54 crystals with direct gaps over 1.2 eV, it missed the refractive index measured below the gap by 3% on average, while Abbe numbers were about a quarter too high, and absorption near the edge was often only half the measured."}, "notes": ["If p, d or f levels of I form a band edge, spin–orbit coupling mixes them, which can shrink the spread between polarisations.", "The onsets rest on HSE06's gap, which is too narrow in such halides, and leave out excitons, which lower a real edge and so take back part of that error. In our tests on five, that gap lay from 1.5 eV under the measured edge of absorption to 0.3 above it.", "The remaining notes are on the crystal's structure and ground state.", "The gap of a halide in r²SCAN+rVV10 is typically 25 to 35% too narrow, by our tests.", "With spin–orbit coupling a gap in r²SCAN+rVV10 is usually too narrow, so it needn't be nearer the real one than the gap without."], "caution": "Some of these results are doubtful; see the notes after them.", "structure": {"cell": {"a": 10.093, "b": 14.25, "c": 5.033}, "sites": [["Rb", "4g", 0.2308, 0, 0], ["Rb", "4j", 0, 0.239, 0.5], ["I", "2c", 0.5, 0, 0.5], ["I", "4e", 0.25, 0.25, 0], ["Cl", "2d", 0, 0, 0.5]], "relaxed_in": "r²SCAN+rVV10", "starting_structure": "a calculated one from the Alexandria database"}, "values": {"refractive_index_at_long_wavelengths": 1.67, "electronic_permittivity": 2.78, "refractive_index_at_589_nm": 1.7, "birefringence_at_long_wavelengths": 0.003, "birefringence_at_589_nm": 0.004, "abbe_number": 30, "onset_of_direct_absorption_at_1_per_μm_eV": 4.92, "onset_above_band_gap_eV": 0.11, "onset_of_direct_absorption_at_10_per_μm_eV": 5.9, "direct_absorption_at_589_nm_per_μm": 0, "efficiency_of_an_ideal_solar_cell_0.5_μm_thick_by_direct_absorption_percent": 0.0}, "ground_state": {"method": "r²SCAN+rVV10", "program": "dft", "energy_above_hull_meV_per_atom": 20, "magnetic_order": "none"}, "notes_on_the_results": {"notes": ["Every transition is moved up by 0.53 eV, which makes the least direct gap 4.81 eV, as in HSE06. That is also its band gap.", "The transition across r²SCAN+rVV10's least direct gap, at Γ, is allowed: its Kane energy 2|p|²/m is 1.19 eV, as a mean over polarisations (0.00 along a, 0.00 along b and 3.6 along c). Another strong transition lies only 0.08 eV higher, and isn't counted.", "Some polarisation reaches 1 per μm at 4.84 eV, and at 4.99 eV all of them do, a spread of 0.15 eV. By axis, it is first reached at 4.99 eV along a, 4.91 eV along b and 4.84 eV along c.", "Up to 12 eV, the mean ε₂, smoothed by 0.1 eV, has peaks of 4.2 at 7.4 eV and 4.9 at 9.1 eV.", "Spin–orbit coupling, which is left out, narrows the least direct gap by 0.29 eV, and may move the onsets by as much."]}, "run_times": {"this_property": ["HSE06 single point (8 atoms, 16 k-points): 9 s on 16 vCPUs (Intel Xeon).", "r²SCAN+rVV10 single point with independent-particle optics (8 atoms, 54 k-points, 107 bands, k·p interpolation between the k-points): 44 s on 4 vCPUs (Intel Xeon).", "r²SCAN+rVV10 single point with independent-particle optics (8 atoms, 54 k-points, 1 k-point for the optics, 27 empty bands): 23 s on 4 vCPUs (Intel Xeon).", "Together these used 6.9 vCPU-minutes."]}}